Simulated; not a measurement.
{"formula": "ScMn3Ge2", "space_group": "P6_3/mmc", "property": "electric field gradients and quadrupole couplings", "method": {"name": "r²SCAN", "program": "dft", "known_error": "In our tests on 74 crystals, none a known magnet or with a U, 83 quadrupole couplings lay typically 10% from the measured ones, but small ones can be far off, and in four salts with nearly degenerate d orbitals Fe's Mössbauer splittings were mostly 1.6 to 3 times too large."}, "notes": ["The gradients are for atoms at rest. Vzz is the tensor's principal value of largest size. A coupling is the size of eQVzz/h, for the isotope's tabulated quadrupole moment Q (Stone, IAEA, INDC(NDS)-0833, 2021). A site's number counts its element's sites in the structure's order.", "The gradients are those of the magnetic state, whose order, uneven filling of the orbitals or slight distortion can give a site a gradient or an asymmetry that the structure's symmetry forbids. Where it makes a site's atoms differ, the largest is given. An NQR line leaves out the hyperfine field of that order, which would split it.", "The remaining notes are on the crystal's structure and ground state.", "r²SCAN can give a metal moments that are too large, or that the real one lacks, and can choose the wrong order.", "r²SCAN's large moments on Mn made several metals' volumes over 5% too large in our tests."], "caution": "Some of these results are doubtful; see the notes after them.", "values": {"sites": {"Sc": {"Vzz_1e21_V_per_m2": -1.19, "asymmetry": 0.0, "Vzz_axis": "along c (towards a neighbouring Mn)", "isotope": "45Sc", "quadrupole_coupling_size_MHz": 6.34, "highest_NQR_line_MHz": 1.36}, "Mn1": {"Vzz_1e21_V_per_m2": 2.46, "asymmetry": 0.0, "isotope": "55Mn", "quadrupole_coupling_size_MHz": 19.6, "highest_NQR_line_MHz": 5.88}, "Mn2": {"Vzz_1e21_V_per_m2": 0.72, "asymmetry": 0.0, "isotope": "55Mn", "quadrupole_coupling_size_MHz": 5.75, "highest_NQR_line_MHz": 1.73}, "Ge": {"Vzz_1e21_V_per_m2": 6.77, "asymmetry": 0.0, "isotope": "73Ge", "quadrupole_coupling_size_MHz": 32.1, "highest_NQR_line_MHz": 5.35}}}, "structure": {"cell": {"a": 4.186, "c": 12.952}, "sites": [["Sc", "2b", 0, 0, 0.25], ["Mn", "2a", 0, 0, 0], ["Mn", "4f", "1/3", "2/3", 0.0818], ["Ge", "4f", "1/3", "2/3", 0.6271]], "relaxed_in": "r²SCAN", "starting_structure": "a guess, made by putting other elements into a known structure and scaling its cell"}, "ground_state": {"method": "r²SCAN", "program": "dft", "energy_above_hull_meV_per_atom": 66, "magnetic_order": "ferrimagnetic"}, "notes_on_the_results": {"notes": ["At Mn1, Mn2 and Ge, a coarser mesh of k-points may change the gradient by up to a quarter, or by 0.04 × 10²¹ V/m² where it is small."]}, "run_times": {"this_property": ["r²SCAN single point with electric field gradients, 2 runs (12 atoms, spin-polarised): 25 s (1,125 k-points) and 26 s (576 k-points) on 16 vCPUs (AMD EPYC)."]}}